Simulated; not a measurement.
{"title": "On MnCl₂(10-14), one Mn atom takes 1 SMe₂", "sort": "ligand addition", "process": "A model of a step in thermal atomic layer etching. Materials and reagents are varied systematically, so this pair needn't be a known or workable etch.", "surface": "MnCl₂(10-14). The reacting atom is one of the top Mn atoms, chosen for its low coordination. It starts with 5 Cl as neighbours, of which no Cl is terminal.", "notation": "Each energy is that of its equation's right side less the left, so it's negative where energy is released. What isn't in square brackets is a gas. SMe₂ is dimethyl sulfide.", "series": [{"series": "On chlorides, heavier halides and chlorinated surfaces, a metal atom takes 1 SMe₂", "what_changes": "the surface", "here": "MnCl₂(10-14)"}, {"series": "On the (10-14) face of a dichloride of the CdCl₂ type, a metal atom takes 1 SMe₂", "what_changes": "the compound", "here": "MnCl₂"}, {"series": "On MnCl₂(10-14), one Mn atom takes 1 of a neutral base", "what_changes": "the ligand", "here": "SMe₂"}, {"series": "On MnCl₂(10-14), one Mn atom takes one SMe₂ after another", "what_changes": "their number", "here": 1}], "method": {"slab": "The slab was cut from the crystal, at r²SCAN+rVV10's lattice, as a stoichiometric and nonpolar one whose ending the learned potential PET-MAD chose. Both its sides were relaxed in r²SCAN+rVV10 before its lowest atoms were held. Its ions start in high spin, all parallel. The searches for lower electronic states keep that order, and no Hubbard U is used. For this record DFT relaxed all but the 18 held atoms of the slab's 72 (Mn₂₄Cl₄₈), in a periodic cell of 13.15 by 13.15 Å at 66° (1.58 nm²) that is 27.5 Å high.", "dft": "Plane-wave PAW DFT in our DFT code, with a cutoff of 570 eV (around which the plane waves fade out), the Γ point alone, Gaussian smearing of 0.02 eV and a dipole correction. Each gas is one molecule in a box, at the same cutoff. Structures were converged on r²SCAN+rVV10's own forces, to 0.03 eV/Å unless a doubt says otherwise, by our optimiser, in which a learned potential only chooses the next point. Each energy is then a single point with a search for lower electronic states, magnetic ones included. The values in HSE06-D3(BJ), rev-vdW-DF2, RPBE and ωB97M-V are such single points on r²SCAN+rVV10's structures, and not those methods' own minima or saddles. RPBE has no dispersion term, so can put a state that dispersion binds, as it does a large adsorbed molecule, far too high.", "search": "Each changed surface was searched with the potential PET-MAD-S 1.6, learned from r²SCAN without spin, with D3(BJ) added, in 144 to 480 relaxations from random starts, short hot dynamics, ligands placed anew and hops of anions. That potential was shown Mg in place of Mn. The lowest forms were then annealed and ranked again by a second learned potential, for further starts. Only forms in which every ligand is whole and bonded to the reacting atom, and no other metal atom has moved by over 1.6 Å, were counted. Those counts include a deeper search, from new starts and with more moves of anions, for the surface without its Mn atom and 2 Cl. The vacancy was also searched without the limit on moves, which gained 0.1 eV at most. Molecules' shapes and spins were searched with the learned potential OrbMol-v2. DFT relaxed the lowest one or few of each, and its own lowest is given. A lower form may exist.", "crystal": "The bulk crystal is MnCl₂ in the space group R-3m, relaxed in r²SCAN+rVV10, with a 7×7×7 mesh of k-points. It starts as a ferromagnet, and its largest moment in μB ends at 4.6 in HSE06-D3(BJ), 4.6 in RPBE, 4.5 in rev-vdW-DF2, 4.6 in r²SCAN+rVV10 and 4.6 in ωB97M-V."}, "known_errors": ["This sort of step hasn't been checked against measurements on surfaces.", "A search with twice the effort and another seed led DFT to a form of one of the changed surfaces over 0.1 eV lower in 11 of 46 repeated cases (by up to 1.33 eV). Those repeats were made without any deeper search. On halides, slabs with 1.5 to 2.1 times the atoms changed 12 cases' energies by 0.076 eV on average (2.1% of their mean size), and by at most 0.22. VASP, on the same structures and where it found the same total moments, changed 26 cases' energies by 0.035 eV on average (1.3% of their mean size), and by at most 0.18. A finer k-mesh changed 24 cases' energies by 0.007 eV on average (0.2% of their mean size), and by at most 0.08.", "With two or more ligands on the atom, one search alone can miss a far lower form. ", "Molecules and crystals passed our check of the changes between like cases, against measured or tabulated enthalpies, which include the vibrations that these energies lack. r²SCAN+rVV10's mean errors, with their shares of the enthalpies' mean size, were 0.17 eV (5%) for 19 sublimations of halides, 0.10 eV (9%) for 13 gaseous dimers and adducts, 0.31 eV (33%) for 9 gas reactions that each exchange two to four F for Cl (half of it from InF₃ alone) and 0.33 eV (35%) for 4 reactions that form gaseous acetylacetonates. In the first two groups its values mostly lie above the enthalpies. On r²SCAN+rVV10's structures the four shares were 4, 8, 50 and 52% in HSE06-D3(BJ); 11, 10, 39 and 46% in rev-vdW-DF2; 43, 42, 41 and 53% in RPBE; 4, 5, 35 and 24% in ωB97M-V.", "Energies are electronic ones, extrapolated to no smearing, with no zero-point, thermal or entropy terms and no spin–orbit coupling. They hold for this slab and coverage, and the slab's size wasn't varied for this case.", "These are differences between minima. No barrier was calculated, nor any decomposition of the ligands, and each gas is the one written molecule, though some would condense or form larger ones."], "values": [{"quantity": "energy to take up the last ligand", "definition": "[the starting surface] + SMe₂ → [the surface with 1 SMe₂ on its Mn atom]", "eV": {"r²SCAN+rVV10": -0.98, "HSE06-D3(BJ)": -1.0, "rev-vdW-DF2": -0.9, "RPBE": -0.29, "ωB97M-V": -0.99}, "agreement": "The 4 methods with dispersion agree on the sign, and span 0.10 eV, or 10% of r²SCAN+rVV10's value. RPBE, without dispersion, has the same sign as r²SCAN+rVV10."}, {"quantity": "energy for the atom to leave with its ligands", "definition": "[the surface with 1 SMe₂ on its Mn atom] → [the surface without its Mn atom and 2 Cl] + MnCl₂(SMe₂)", "eV": {"r²SCAN+rVV10": 2.83, "HSE06-D3(BJ)": 3.07, "rev-vdW-DF2": 2.34, "RPBE": 0.77, "ωB97M-V": 3.14}, "agreement": "The 4 methods with dispersion agree on the sign, and span 0.80 eV, or 28% of r²SCAN+rVV10's value. RPBE, without dispersion, has the same sign as r²SCAN+rVV10."}, {"quantity": "energy for the atom to leave as its plain halide", "definition": "[the starting surface] → [the surface without its Mn atom and 2 Cl] + MnCl₂", "eV": {"r²SCAN+rVV10": 2.81, "HSE06-D3(BJ)": 3.01, "rev-vdW-DF2": 2.31, "RPBE": 1.07, "ωB97M-V": 3.09}, "agreement": "The 4 methods with dispersion agree on the sign, and span 0.78 eV, or 28% of r²SCAN+rVV10's value. RPBE, without dispersion, has the same sign as r²SCAN+rVV10."}, {"quantity": "energy of the whole removal from this site", "definition": "[the starting surface] + SMe₂ → [the surface without its Mn atom and 2 Cl] + MnCl₂(SMe₂)", "eV": {"r²SCAN+rVV10": 1.85, "HSE06-D3(BJ)": 2.07, "rev-vdW-DF2": 1.43, "RPBE": 0.47, "ωB97M-V": 2.15}, "agreement": "The 4 methods with dispersion agree on the sign, and span 0.72 eV, or 39% of r²SCAN+rVV10's value. RPBE, without dispersion, has the same sign as r²SCAN+rVV10."}, {"quantity": "energy of the whole removal from the bulk crystal", "definition": "[one Mn atom's share of the bulk crystal] + SMe₂ → MnCl₂(SMe₂)", "eV": {"r²SCAN+rVV10": 1.33, "HSE06-D3(BJ)": 1.47, "rev-vdW-DF2": 1.02, "RPBE": 0.26, "ωB97M-V": 1.53}, "agreement": "The 4 methods with dispersion agree on the sign, and span 0.51 eV, or 38% of r²SCAN+rVV10's value. RPBE, without dispersion, has the same sign as r²SCAN+rVV10."}], "states": {"about": "All of these are r²SCAN+rVV10's, unless a key names another method. An atom's number is its place in the cell, and a bonded neighbour is any atom within about 1.3 times the sum of the covalent radii. Atoms' moments are Hirshfeld's. A slab's gap and edges are those of the whole thin slab at its k-points, surface states and underside included, so they aren't the material's own. Where a molecule has no bound empty level, its LUMO is a state of its box. The dipole is the whole cell's, and is positive where its positive end is on top. Numbers differ from state to state. Positions are those of the reacting atom, its ligands and their bonded neighbours, or of the atoms around a vacancy, with the vacuum along +z.", "each": [{"state": "the starting surface", "formula": "Mn₂₄Cl₄₈", "bonded_neighbours_Å": {"Mn10": "Cl62 2.41, Cl61 2.41, Cl28 2.46, Cl59 2.59, Cl60 2.59"}, "bonds_that_tie_it_to_the_surface_Å": {"Mn10": [2.41, 2.41, 2.46, 2.59, 2.59]}, "bader_charges_e": {"Mn10": 1.41}, "moments_muB": {"cell": 120.0, "Mn10": 4.63, "sizes on the other Mn": "4.61 to 4.63"}, "gap_eV": {"r²SCAN+rVV10": 2.5, "HSE06-D3(BJ)": 4.2}, "band_edges_from_the_vacuum_eV": {"r²SCAN+rVV10": {"highest_filled": -6.2, "lowest_empty": -3.71}, "HSE06-D3(BJ)": {"highest_filled": -7.09, "lowest_empty": -2.89}}, "dipole_e_Å": 0.0, "positions_Å": "Mn10 12.88 0.41 13.81; Cl28 13.06 0.14 11.37; Cl59 15.41 -0.12 13.95; Cl60 12.34 -2.12 13.95; Cl61 13.61 2.65 14.31; Cl62 10.54 0.65 14.31"}, {"state": "the surface with 1 SMe₂ on its Mn atom", "formula": "Mn₂₄C₂H₆SCl₄₈", "other_starts_relaxed_by_dft_lie_higher_by_eV": [0.0, 0.31], "bonded_neighbours_Å": {"Mn10": "Cl61 2.46, Cl62 2.46, Cl28 2.60, Cl59 2.65, Cl60 2.66, S73 2.60"}, "bonds_that_tie_it_to_the_surface_Å": {"Mn10": [2.46, 2.46, 2.6, 2.65, 2.66]}, "ligands'_bonds_to_metal_atoms_Å": ["SMe₂: S73–Mn10 2.60"], "rise_from_its_starting_place_Å": 0.35, "bader_charges_e": {"Mn10": 1.4, "S73": -0.05, "sum over the ligands": 0.1}, "moments_muB": {"cell": 120.0, "Mn10": 4.6, "sizes on the other Mn": "4.60 to 4.63"}, "gap_eV": {"r²SCAN+rVV10": 2.5, "HSE06-D3(BJ)": 4.17}, "band_edges_from_the_vacuum_eV": {"r²SCAN+rVV10": {"highest_filled": -5.6, "lowest_empty": -3.11}, "HSE06-D3(BJ)": {"highest_filled": -6.47, "lowest_empty": -2.3}}, "dipole_e_Å": 0.52, "positions_Å": "Mn10 12.98 0.26 14.16; Cl28 13.07 0.12 11.57; Cl59 15.59 -0.11 13.94; Cl60 12.26 -2.29 13.92; Cl61 13.64 2.62 14.31; Cl62 10.55 0.58 14.34; S73 13.43 -0.31 16.65; C74 14.42 -1.81 16.71; C75 11.87 -0.94 17.30; H76 13.98 -2.59 16.08; H77 14.48 -2.15 17.74; H78 15.41 -1.57 16.34; H79 11.14 -0.13 17.23; H80 11.53 -1.79 16.70; H81 12.00 -1.24 18.33"}, {"state": "SMe₂", "formula": "C₂H₆S", "bader_charges_e": {"S1": 0.01}}, {"state": "the surface without its Mn atom and 2 Cl", "formula": "Mn₂₃Cl₄₆", "bonded_neighbours_Å": {"Cl27": "Mn22 2.41, Mn23 2.41", "Cl58": "Mn21 2.30, Mn22 2.53", "Cl59": "Mn14 2.30, Mn23 2.53", "Mn22": "Cl27 2.41, Cl58 2.53, Cl52 2.53, Cl57 2.61, Cl48 2.61, Cl46 2.66", "Mn23": "Cl27 2.41, Cl59 2.53, Cl52 2.53, Cl44 2.61, Cl55 2.61, Cl50 2.66", "Mn21": "Cl58 2.30, Cl63 2.35, Cl57 2.43, Cl56 2.44", "Mn14": "Cl59 2.30, Cl60 2.35, Cl44 2.43, Cl45 2.44"}, "moments_muB": {"cell": 115.0, "sizes on the other Mn": "4.60 to 4.63"}, "gap_eV": {"r²SCAN+rVV10": 2.47, "HSE06-D3(BJ)": 4.17}, "dipole_e_Å": 0.17, "positions_Å": "Mn14 9.83 -2.12 13.86; Mn21 16.43 2.19 13.86; Mn22 15.44 -0.28 11.58; Mn23 12.49 -2.21 11.58; Cl27 13.07 0.13 11.41; Cl58 15.49 0.10 14.08; Cl59 12.12 -2.10 14.08"}, {"state": "MnCl₂(SMe₂)", "formula": "MnC₂H₆SCl₂", "bonded_neighbours_Å": {"Mn1": "Cl2 2.21, Cl3 2.21, S4 2.53"}, "bader_charges_e": {"Mn1": 1.29, "Cl2": -0.7, "Cl3": -0.7, "S4": -0.06}, "moments_muB": {"molecule": 5.0, "Mn1": 4.61, "Cl2": 0.14, "Cl3": 0.14}, "homo_lumo_gap_eV": {"r²SCAN+rVV10": 3.1, "HSE06-D3(BJ)": 4.57}, "positions_Å": "Mn1 9.06 7.73 6.68; Cl2 10.72 9.04 6.04; Cl3 7.53 6.18 6.30; S4 8.49 8.56 8.99; C5 8.78 10.34 8.88; C6 6.69 8.49 9.04; H7 9.85 10.48 8.74; H8 8.25 10.76 8.02; H9 8.45 10.82 9.80; H10 6.42 7.43 8.99; H11 6.33 8.93 9.96; H12 6.26 9.00 8.18"}, {"state": "MnCl₂", "formula": "MnCl₂", "bonded_neighbours_Å": {"Mn1": "Cl2 2.16, Cl3 2.16"}, "bader_charges_e": {"Mn1": 1.31, "Cl3": -0.66}, "moments_muB": {"molecule": 5.0, "Mn1": 4.75, "Cl2": 0.13, "Cl3": 0.13}}]}, "run_times": ["r²SCAN+rVV10 relaxation in our DFT code, with the learned potential PET-MAD choosing the steps, 6 runs (69 to 81 atoms): 179 to 375 s each on 16 vCPUs (AMD EPYC, Intel Xeon).", "r²SCAN+rVV10 single point in our DFT code, with a search for lower electronic states, 6 runs (69 to 81 atoms): 123 to 277 s each on 16 vCPUs (AMD EPYC, Intel Xeon, Intel Xeon 6975P-C).", "search for low forms with the learned potential PET-MAD and D3(BJ), 5 runs (69 to 81 atoms): 584 to 1,474 s each on 16 vCPUs (AMD EPYC, Intel Xeon).", "search for low forms with the learned potential PET-MAD and D3(BJ) (72 atoms): 858 s on 32 vCPUs (AMD EPYC).", "rev-vdW-DF2 single point in our DFT code, with a search for lower electronic states, 4 runs (69 to 81 atoms): 45 to 110 s each on 16 vCPUs (AMD EPYC, Intel Xeon).", "RPBE single point in our DFT code, with a search for lower electronic states, 4 runs (69 to 81 atoms): 33 to 48 s each on 16 vCPUs (AMD EPYC).", "HSE06-D3(BJ) single point in our DFT code, with a search for lower electronic states, 3 runs (69 to 72 atoms): 20 to 24 s each on one H200.", "ωB97M-V single point in our DFT code, with a search for lower electronic states, 2 runs (69 to 72 atoms): 53 to 66 s each on one H200.", "anneals by molecular dynamics, and relaxations with a learned potential, and not DFT, 3 runs (69 to 81 atoms): 32 to 120 s each on one shared H100.", "HSE06-D3(BJ) single point in our DFT code, with a search for lower electronic states (81 atoms): 23 s on one H100.", "ωB97M-V single point in our DFT code, with a search for lower electronic states, 2 runs (69 to 81 atoms): 72 to 86 s each on one H100.", "search for a molecule's low forms with the learned potential OrbMol-v2, 3 runs (3 to 12 atoms): 12 to 49 s each on 8 vCPUs (AMD EPYC, Intel Xeon).", "r²SCAN+rVV10 relaxation of a molecule in our DFT code, with the learned potential OrbMol-v2 choosing the steps, 3 runs (3 to 12 atoms): 17 to 115 s each on 16 vCPUs (AMD EPYC, Intel Xeon).", "r²SCAN+rVV10 single point of a molecule in our DFT code, with a search for lower electronic states, 2 runs (3 to 9 atoms): 41 to 61 s each on 8 vCPUs (AMD EPYC).", "rev-vdW-DF2 single point of a molecule in our DFT code, with a search for lower electronic states, 2 runs (3 to 9 atoms): 22 to 35 s each on 8 vCPUs (AMD EPYC).", "RPBE single point of a molecule in our DFT code, with a search for lower electronic states, 2 runs (3 to 9 atoms): 12 to 20 s each on 8 vCPUs (AMD EPYC).", "HSE06-D3(BJ) single point of a molecule in our DFT code, with a search for lower electronic states (9 atoms): 29 s on 8 vCPUs (AMD EPYC).", "ωB97M-V single point of a molecule in our DFT code, with a search for lower electronic states (9 atoms): 81 s on 8 vCPUs (AMD EPYC).", "r²SCAN+rVV10 single point of a molecule in our DFT code, with a search for lower electronic states (12 atoms): 123 s on 16 vCPUs (Intel Xeon Platinum 8488C).", "rev-vdW-DF2 single point of a molecule in our DFT code, with a search for lower electronic states (12 atoms): 105 s on 16 vCPUs (Intel Xeon).", "RPBE single point of a molecule in our DFT code, with a search for lower electronic states (12 atoms): 41 s on 16 vCPUs (Intel Xeon).", "HSE06-D3(BJ) single point of a molecule in our DFT code, with a search for lower electronic states (12 atoms): 20 s on one H100.", "ωB97M-V single point of a molecule in our DFT code, with a search for lower electronic states (12 atoms): 28 s on one H100.", "HSE06-D3(BJ) single point of a molecule in our DFT code, with a search for lower electronic states (3 atoms): 15 s on one H200.", "ωB97M-V single point of a molecule in our DFT code, with a search for lower electronic states (3 atoms): 23 s on one H200.", "r²SCAN+rVV10 single point of the bulk crystal in our DFT code, with a search for lower electronic states (3 atoms): 7 s on 16 vCPUs (AMD EPYC).", "rev-vdW-DF2 single point of the bulk crystal in our DFT code, with a search for lower electronic states (3 atoms): 6 s on 16 vCPUs (AMD EPYC).", "RPBE single point of the bulk crystal in our DFT code, with a search for lower electronic states (3 atoms): 6 s on 16 vCPUs (AMD EPYC).", "HSE06-D3(BJ) single point of the bulk crystal in our DFT code, with a search for lower electronic states (3 atoms): 14 s on one H100.", "ωB97M-V single point of the bulk crystal in our DFT code, with a search for lower electronic states (3 atoms): 23 s on one H200."]}